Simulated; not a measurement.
{"formula": "Ta4FeZn", "space_group": "P4/mcc", "property": "magnetic ground state among collinear orders", "method": {"name": "r²SCAN", "program": "dft", "known_error": "On metals of V to Ni other than oxides and halides in our tests, it told rightly whether a magnet has a net moment or is an antiferromagnet in 82 of 96, made strong magnets' net moments 14% too large on average, and gave moments to 13 of 22 that have no magnetic order. Its competing phases and elements may have used any of our builds. Put on one zero, their energies agreed within 0.13 meV per atom in nine of ten, but about one magnetic run in fifty ended in another state."}, "notes": ["The moments are spins alone, and a site's is that within a sphere whose radius is about 0.4 of its atom's shortest bond.", "The values with spin–orbit coupling rest on a further run, with no atom moved and the spins started along c. All the others leave it out.", "r²SCAN puts the magnetic metals Cr, Fe and Co too low in energy beside many of their compounds, so one that has been made can seem unstable, most of all where that element is among its competing phases.", "Plain r²SCAN's moments in the antiferromagnetic metals that we tested were about right where the measured ones are large, but 1 to 2 μB too high where those are about 2 μB or less. Plain r²SCAN also gives moments, small or large, to many metals that have no magnetic order."], "caution": "Some of these results are doubtful; see the notes after them.", "structure": {"cell": {"a": 6.26, "c": 4.962}, "sites": [["Ta", "8m", 0.1482, 0.3335, 0], ["Fe", "2a", 0, 0, 0.25], ["Zn", "2c", 0.5, 0.5, 0.25]], "relaxed_in": "r²SCAN", "starting_structure": "a calculated one from the Alexandria database"}, "values": {"magnetic_order": "antiferromagnetic", "kind_of_order_is_decided_in_this_method": true, "net_moment_μB_per_formula_unit": 0.0, "site_moments_μB": {"Fe": [1.64, -1.64]}, "with_spin_orbit": {"sizes_of_spin_moments_μB": {"Fe": 1.62}}, "without_it_on_the_same_k_points": {"sizes_of_spin_moments_μB": {"Fe": 1.65}}, "list_of_orders": [{"order": "the ground state's order (spins opposed in none of the Fe–Fe pairs at 2.48 Å and all at 6.26 Å)", "energy_meV_per_magnetic_atom": -13.7}, {"order": "spins opposed in none of the Fe–Fe pairs at 2.48 Å and half at 6.26 Å", "energy_meV_per_magnetic_atom": -12.3}, {"order": "parallel spins", "energy_meV_per_magnetic_atom": 0}, {"order": "spins opposed in half of the Fe–Fe pairs at 2.48 Å and none at 6.26 Å", "energy_meV_per_magnetic_atom": 85}, {"order": "spins opposed in all of the Fe–Fe pairs at 2.48 Å and none at 6.26 Å (0.5 μB on Fe)", "energy_meV_per_magnetic_atom": 177}]}, "ground_state": {"method": "r²SCAN", "program": "dft", "energy_above_hull_meV_per_atom": 67}, "notes_on_the_results": {"notes": ["By their coarse meshes of k-points, the list's energies can be several meV off.", "Spins are parallel out to 4.96 Å, and opposed in all of the Fe–Fe pairs at 6.26 Å and in all at 6.73 Å. The spins form alternating (110) layers, 4.4 Å apart.", "This is the lowest state found from 15 collinear starts. The list's distances and energies, per Fe, are from rougher runs with fewer k-points, on the structure relaxed from parallel spins. With the two compared states relaxed and with the full k-points, this state lies 14.3 meV per Fe below parallel spins. The list leaves out further states, from +85 up."]}}